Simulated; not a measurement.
{"fragment": "CH3CH2CH2C", "formula": "C4H7", "face": "Rh(211)", "about": "Part of a network of reactions for the thermal atomic layer deposition of Rh on itself. The slab was cut from the crystal at rev-vdW-DF2's lattice (a = 3.811 Å), and is 8.4 Å thick, with its lowest 50% of atoms held. It has (111) terraces three atoms wide, between (100) steps. In rev-vdW-DF2's tests of this slab with Cl, CO and an adatom, a finer k-mesh than the energies' moved an energy of adsorption by up to 0.02 eV (1.3%), a wider cell (where the site was the same) by 0.006 eV (0.4%), and more held layers by 0.03 eV (1.7%), where the percentages are of those energies' mean size. The clean slab has no moment in rev-vdW-DF2, but r²SCAN+rVV10 has a magnetic state that is 2 meV an atom lower, which isn't used.", "method": "Plane-wave PAW DFT. rev-vdW-DF2 made the structures and vibrations, from starts that learned potentials proposed, and r²SCAN+rVV10, optB88-vdW and RPBE are single points on those structures. optB88-vdW is close kin to rev-vdW-DF2, so their agreement shows little, and RPBE has no dispersion, so it binds large fragments too weakly. A star marks what is adsorbed. Each fragment is alone in its cell on a clean face, where a film that grows is crowded and rough. Energies are electronic, with no zero-point energy unless they say so. The slab is Rh72, with its lowest 36 atoms held, in a cell of 1.07 nm² by 25 Å, with a dipole correction. Its k-mesh is 2×2 shifted for structures and 3×3 for energies, which are extrapolated from a Gaussian smearing of 0.2 eV. Each energy had a search for lower electronic states. rev-vdW-DF2's also tested for a magnet, and the other methods have spin only where it found one. Free molecules and solids were relaxed in rev-vdW-DF2 too, in cells and meshes of their own, and each method has one cutoff for them and the slab. Atoms count as bonded within 1.22 times the sum of their covalent radii plus 0.1 Å, and hollows of different stacking aren't told apart. Wavenumbers are with the slab held still, so by the reduced mass the stretch of a bond to one of its atoms is too low, by up to about half where that atom is much the lighter.", "search": "The learned potential PET-MAD relaxed 112 starts, which were made by docking it at random sites. It then tried 64 changes to the lowest. Another learned potential relaxed 144 more starts. DFT relaxed 5 of the proposed structures.", "known_errors": ["Against 9 binding energies of H, O and small molecules on Ru, Rh and Ir, derived from measurements, the mean absolute error was 0.33 eV (29% of the mean size) in rev-vdW-DF2, 0.49 (43%) in r²SCAN+rVV10, 0.33 (29%) in optB88-vdW and 0.29 (25%) in RPBE. In rev-vdW-DF2, all of them were too strong. RPBE's error is mostly that of NH₃ and two alkanes, which it binds too weakly or not at all. In rev-vdW-DF2, 7 differences between them of over 0.2 eV (0.61 on average) were 25% off, and 100% had the right sign. So rev-vdW-DF2 missed our pass mark (0.2 eV and 25%, with differences under 50% off and 85% right in sign). Trends between faces are barely tested. No measured case had a halogen, a precursor or a large ligand, or was on Mo or a compound.", "A random 75 early fragments were searched again, about three times as hard and from another seed. In rev-vdW-DF2 that found a state over 0.1 eV lower (3% of a mean formation energy) in 6 of them, by at most 0.8 eV. The larger ones among them had had about 50 to 65 starts on PET-MAD, where later ones have 112."], "first_starts_that_became_something_else_on_PET-MAD": {"CH3CH2CC* + 2 H*": 1}, "formation_energy_eV": {"reaction": "4 CH4(g) → CH3CH2CH2C* + 4.5 H2(g)", "rev-vdW-DF2": 2.0, "r²SCAN+rVV10": 2.1, "optB88-vdW": 2.08, "RPBE": 3.58, "range": "1.58 eV, 65% of their mean size (0.10 eV without RPBE)", "signs": "agree"}, "in_rev-vdW-DF2": {"bonded": "C to 4 Rh", "bonds_to_the_slab_Å": {"C1–Rh(s)": [2.1, 2.12, 2.12, 2.13]}, "own_bonds_Å": {"C1–C2": 1.52, "C2–C5": 1.53, "C5–C8": 1.52}, "bader_charge_e": -0.3, "bader_charges_e": {"C1": -0.4, "C2": 0.03, "C5": 0.05, "C8": 0.01}, "work_function_eV": {"clean": 5.15, "with_it": 4.61}, "d_band_centre_of_the_bonded_atoms_when_clean_eV": -1.73, "largest_move_of_a_slab_atom_Å": 0.08, "wavenumbers_cm-1": "44 92 107 138 201 285 322 350 386 524 735 811 846 946 1014 1031 1055 1170 1206 1274 1303 1342 1364 1372 1420 1427 2621 2746 2879 2911 2951 2966 3015", "poses_and_their_eV_above_it_on_the_structures_mesh": [["C to 3 Rh", -0.01], ["C to 4 Rh", 0.0], ["C to 4 Rh", 0.03]], "structure_Å": "C1 0.00 0.00 0.23; C2 0.49 0.51 1.58; H3 0.87 -0.35 2.17; H4 1.39 1.15 1.41; C5 -0.53 1.30 2.41; H6 -0.01 1.71 3.29; H7 -0.88 2.17 1.81; C8 -1.72 0.47 2.86; H9 -2.38 0.15 2.00; H10 -1.42 -0.44 3.39; H11 -2.40 1.05 3.51; Rh(s) 1.42 -0.36 -1.31; Rh(s) -0.62 1.33 -1.30; Rh(s) -2.05 -0.42 0.03; Rh(s) 0.02 -2.11 0.01"}, "run_times": ["a search for a fragment's poses with the learned potential PET-MAD (83 atoms): 495 s on 16 vCPUs (AMD EPYC).", "relaxations with a learned potential, and not DFT (83 atoms): 40 s on one shared H100.", "rev-vdW-DF2 relaxation of a slab, 6 runs (72 to 83 atoms): 34 to 488 s each on 16 vCPUs (AMD EPYC, Intel Xeon).", "rev-vdW-DF2 single point on a slab, with a search for lower electronic states, 4 runs (72 to 83 atoms): 25 to 363 s each on 16 vCPUs (AMD EPYC).", "r²SCAN+rVV10 single point on a slab, with a search for lower electronic states, 2 runs (72 to 83 atoms): 122 to 259 s each on 16 vCPUs (AMD EPYC).", "optB88-vdW single point on a slab, with a search for lower electronic states, 2 runs (72 to 83 atoms): 38 to 60 s each on 16 vCPUs (AMD EPYC).", "RPBE single point on a slab, with a search for lower electronic states, 2 runs (72 to 83 atoms): 29 to 81 s each on 16 vCPUs (AMD EPYC, Intel Xeon).", "rev-vdW-DF2 force constants of an adsorbate by finite differences in the DFT code, 2 runs (83 atoms): 515 to 630 s each on 16 vCPUs (AMD EPYC)."]}